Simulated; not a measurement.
{"formula": "ThAu2Al2", "space_group": "P4/nmm", "property": "electron–phonon coupling and superconductivity", "method": {"name": "Harmonic phonons and their coupling to the electrons by linear response in r²SCAN, without spin–orbit coupling, and then the isotropic Eliashberg equations, with an assumed μ* of 0.13, the conventional value (arXiv:cond-mat/9604124), which we take at the phonons' root mean square energy", "program": "dft", "known_error": "In our tests on 39 superconductors it gave 0.3 to 5.5 times the measured transition temperature, and typically 1.3 times, on 20 its λ was typically 1.5 times the value inferred from experiment, and a few metals that hardly superconduct, or don't, got transitions of up to 12 K."}, "notes": ["The mesh of phonons stands for a supercell 12 Å wide. The electrons' smearing of 0.4 eV, with which the phonons were calculated, can hide a weak charge-density wave.", "Spin–orbit coupling is left out, which may matter with Th and Au.", "A transition temperature of zero means that none was found down to 0.1 K."], "values": {"electron_phonon_coupling_lambda": 0.33, "lambda_by_the_element_that_moves": {"Th": 0.09, "Au": 0.17, "Al": 0.07}, "three_lowest_branches_share_of_lambda_percent": 22, "most_strongly_coupled_share_of_the_zone_that_gives_half_of_lambda_percent": 44, "superconducting_temperature_K": 0.0, "superconducting_temperature_at_other_mu_star_K": {"0.10": 0.13, "0.16": 0}, "superconducting_temperature_anisotropic_K": 0.0, "sommerfeld_coefficient_with_phonon_enhancement_mJ_per_K2_per_mol_of_formula_units": 5.6, "states_of_both_spins_at_fermi_level_per_eV_per_atom": 0.36, "plasma_energy_eV": 4.6, "root_mean_square_fermi_speed_1e6_m_per_s": 0.68, "coupling_weighted_logarithmic_mean_phonon_energy_meV": 11, "coupling_weighted_root_mean_square_phonon_energy_meV": 18, "lambda_times_mean_square_phonon_energy_meV2": 100, "phonon_energy_below_which_half_of_lambda_lies_meV": 9.7, "highest_phonon_energy_meV": 42}, "structure": {"origin_choice": 2, "cell": {"a": 4.391, "c": 10.435}, "sites": [["Th", "2c", 0.25, 0.25, 0.2475], ["Au", "2a", 0.75, 0.25, 0], ["Au", "2c", 0.25, 0.25, 0.63], ["Al", "2b", 0.75, 0.25, 0.5], ["Al", "2c", 0.25, 0.25, 0.8694]], "relaxed_in": "r²SCAN", "starting_structure": "a calculated one from the Materials Project"}, "ground_state": {"method": "r²SCAN", "program": "dft", "energy_above_hull_meV_per_atom": 0, "magnetic_order": "none"}, "notes_on_the_results": {"notes": ["With an eighth of the points on the mesh for the Fermi surface, λ comes out 6% higher. That is usually mostly the coarser mesh's own error, and no error bar. The full mesh's density of states is within 3% of the converged one. The phonons' own mesh wasn't refined. The phonons were calculated directly at only some of the wavevectors that would double the primitive cell, so an instability there could be missed. They are only interpolated at q = (0, 0, 0.5), q = (0.5, 0, 0.5) and q = (0.5, 0.5, 0.5) in the reciprocal axes of the cell that is given."]}, "run_times": {"this_property": ["r²SCAN single point, 2 runs (10 atoms): 8 s (64 k-points) and 27 s (432 k-points) on 4 vCPUs (AMD EPYC).", "r²SCAN relaxation (10 atoms, 196 k-points, 2 steps): 11 s on 16 vCPUs (AMD EPYC).", "r²SCAN DFPT electron–phonon coupling with its ground state, Boltzmann resistivity and Eliashberg equations (10 atoms, 216 k-points, 8-point q-mesh, 4,096-point fine k- and q-mesh): 18 min on 60 vCPUs (AMD EPYC).", "Together these used 18 vCPU-hours."]}}